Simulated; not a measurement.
{"material": "amorphous SiO₂/largely crystalline HfO₂ with an oxide layer of 75% Zr and 25% Mg", "family": "dipole layers between amorphous silica and largely crystalline hafnia", "design": {"dopant": "Mg", "codopant": "Zr", "share": 75}, "added_cations_1e14_per_cm2": {"Mg": 1.81, "Zr": 5.44}, "method": "Learned potentials made this structure. NEP89 quenched the two films, and PET-MAD relaxed them, and then, with every mass set to 25 u, melted the middle of the stack at 5000 K, held it at 3200 K for 4.5 ps, cooled it to 1400 K in 9 ps and then to 100 K, and relaxed it. r²SCAN at 500 eV (PAW, Γ point, dipole correction) then relaxed it for up to 12 steps, towards 0.12 eV/Å. Atoms tagged 0 stayed where the potentials put them, and those tagged 2 moved as one body. The undoped stacks' and crystalline oxides' values were calculated beforehand in the DFT code, with the same PAW files. A threshold shift is the vacuum step of a blank, which is the same stack with a layer of HfO₂, less this stack's.", "check_against_measurements": "This method missed its check: for six elements, differences between mean shifts were 0.32 V off, where 0.25 was allowed and predicting no change gives 0.44. That supports a large change's direction, and not its size. The other quantities are unchecked. No measured shift was compared for Zr.", "limits": "There is no silicon channel, gate metal or fixed charge, and the layer was put at the interface by hand. The potentials have no explicit long-range electrostatics. PET-MAD's energies favour large dipoles more than r²SCAN's do, so it probably exaggerates differences between layers. The slab's free faces can set its gap. The melt's height is fixed by an assumed volume for each oxide, which the added thickness mostly repeats.", "note": "This is one small glass. Its step scatters from glass to glass by 0.6 to 1.2 V, depending on the layer, so only the mean of many is a prediction. A state's shares are as the DFT code divides it among the atoms, and another division would give other shares.", "zero_of_the_shifts": "The blank only adds HfO₂ to HfO₂, which should shift nothing, yet its vacuum step lies 0.26 ± 0.05 V from that of the stack with no layer, for an unknown cause. So the zero of these shifts is unsure by about that much, and those from the blank were mostly more negative than the measured ones. This layer's mean shift is negative from the blank and positive from the stack with no layer, so the calculation doesn't show which way it moves a threshold.", "threshold_shift_of_all_cells_V": {"mean": -0.092, "standard_error": 0.061, "cells": 128, "mean_from_the_stack_with_no_layer": 0.173}, "r2SCAN": {"vacuum_step_hafnia_less_silica_eV": -1.453, "slab_gap_eV": 4.124, "highest_filled_state_shares": {"Si": 0.0, "O": 0.95, "Hf": 0.05, "Zr": 0.0, "Mg": 0.0}, "lowest_empty_state_shares": {"Si": 0.01, "O": 0.34, "Hf": 0.1, "Zr": 0.55, "Mg": 0.0}, "threshold_shift_V": 0.049, "largest_force_left_eV_per_angstrom": 0.068, "dopants": {"Mg": {"effective_coordination_number": 4.43, "oxygen_bond_angstrom": 2.054, "share_of_its_oxygens_on_Si": 0.22, "share_of_its_oxygens_on_Hf": 0.56}, "Zr": {"effective_coordination_number": 4.75, "oxygen_bond_angstrom": 2.061, "share_of_its_oxygens_on_Si": 0.42, "share_of_its_oxygens_on_Hf": 0.5}}, "Si_O_Si_bridges": 42, "oxygens_on_one_Si": 12, "O_O_bonds": 0}, "structure_from_the_learned_potentials": {"cell_angstrom": [10.5, 10.5, 29.0], "elements": "Si O Si O O Si Si O Si O O O O Si O Si O O O O Si O Si O O Si Si Si O O O O Si O O Si O O O Si O O O Si O Si O O O O O O O Si Si O O O O O O O Si Si Si O Si O O Si O O O Hf O O O Hf Hf O Hf O O O O O O O O O O Hf O O O Hf O O O Hf O O O O O Hf O O O Hf O Hf O Hf Hf O Hf O O O O O Hf Hf O Hf Hf O O O Hf O Hf Hf O O Hf O O O Hf O Hf Hf O O O O O Zr O Mg O O O Zr Zr Zr O O O Zr O Mg Zr O", "tags": "0000110001101111111110100001111010101101010011010100110011100000000011001221112122121221222111111121221122212212212212111222111122122112212221111111111111111111111111", "positions_angstrom": [[4.75, 7.036, 8.807], [2.42, 5.132, 6.061], [0.911, 1.338, 6.326], [9.968, 1.146, 5.557], [8.177, 9.77, 11.322], [7.288, 5.622, 9.54], [4.015, 5.354, 6.439], [6.361, 6.863, 9.017], [9.177, 10.267, 5.99], [10.113, 8.339, 9.828], [5.755, 0.446, 12.048], [8.077, 5.046, 8.16], [0.207, 2.069, 12.275], [4.305, 0.384, 11.294], [6.122, 4.751, 10.303], [1.116, 7.479, 13.199], [3.495, 4.288, 10.234], [7.276, 7.179, 15.554], [4.561, 0.842, 9.726], [2.164, 8.729, 9.595], [2.018, 4.669, 9.596], [4.184, 5.686, 8.048], [3.041, 8.166, 10.835], [8.884, 2.545, 8.272], [4.571, 6.675, 5.651], [6.017, 2.934, 6.414], [1.333, 4.062, 6.655], [7.277, 0.652, 11.442], [2.075, 7.477, 11.905], [10.095, 7.052, 12.72], [3.95, 9.313, 11.431], [9.097, 10.41, 7.63], [0.544, 3.632, 12.183], [2.568, 8.235, 5.67], [3.076, 1.063, 12.102], [8.727, 3.839, 7.299], [0.291, 9.756, 11.919], [7.081, 1.189, 9.9], [7.56, 3.459, 6.209], [6.93, 5.864, 14.62], [10.188, 4.301, 6.662], [7.634, 6.051, 13.168], [1.618, 2.688, 5.82], [0.97, 7.788, 9.023], [1.452, 6.232, 9.297], [9.715, 9.656, 10.734], [4.386, 8.223, 7.747], [10.185, 4.526, 16.083], [6.209, 0.022, 7.666], [9.856, 0.599, 9.985], [0.701, 8.116, 7.488], [10.209, 9.089, 5.47], [0.971, 4.099, 10.699], [4.796, 4.485, 11.253], [6.171, 10.5, 6.036], [0.667, 1.459, 7.926], [8.429, 5.986, 10.687], [5.446, 3.365, 12.287], [4.077, 7.085, 10.242], [5.818, 1.536, 5.575], [7.659, 10.104, 5.46], [1.819, 3.884, 8.176], [4.148, 8.184, 6.124], [5.887, 1.155, 8.776], [1.2, 8.951, 6.184], [4.926, 4.071, 6.022], [9.696, 1.158, 8.516], [5.078, 9.391, 5.535], [1.764, 3.779, 13.288], [8.982, 5.926, 12.238], [1.77, 10.483, 6.196], [5.759, 2.565, 7.985], [5.138, 4.32, 18.012], [4.361, 2.508, 23.116], [0.36, 9.512, 21.527], [7.308, 4.321, 15.087], [3.872, 9.495, 19.134], [5.918, 9.489, 19.251], [7.027, 7.758, 22.013], [9.529, 0.67, 19.182], [4.363, 6.007, 23.114], [3.218, 0.759, 23.537], [7.079, 1.21, 15.55], [5.66, 7.756, 23.485], [9.672, 7.779, 18.899], [0.363, 6.01, 21.527], [5.611, 9.511, 21.529], [3.804, 2.506, 19.123], [0.408, 4.258, 23.482], [8.137, 2.508, 21.724], [8.139, 6.008, 21.722], [3.085, 4.29, 18.176], [1.594, 4.255, 19.843], [7.385, 9.451, 17.76], [6.772, 4.284, 19.952], [5.931, 5.954, 19.167], [9.588, 9.913, 16.613], [3.04, 0.352, 16.369], [8.467, 4.258, 23.535], [0.292, 5.966, 19.443], [5.608, 2.509, 21.528], [3.219, 7.759, 23.536], [5.202, 0.818, 17.818], [1.595, 6.057, 17.95], [0.358, 2.507, 21.524], [9.612, 2.507, 23.112], [3.216, 4.259, 23.54], [3.848, 6.06, 19.172], [5.658, 4.257, 23.485], [9.615, 9.507, 23.115], [6.691, 0.76, 19.891], [9.612, 6.007, 23.112], [0.411, 0.759, 23.484], [5.013, 0.73, 15.798], [1.776, 4.258, 22.011], [2.889, 9.509, 21.725], [3.037, 0.755, 18.333], [5.611, 6.008, 21.528], [4.79, 2.337, 14.673], [6.714, 7.752, 19.919], [1.543, 0.772, 19.856], [8.469, 0.76, 23.54], [4.363, 9.508, 23.114], [7.026, 0.758, 22.014], [5.259, 5.965, 14.725], [0.154, 9.532, 19.458], [8.641, 7.885, 17.062], [10.395, 7.621, 16.13], [2.886, 2.509, 21.726], [2.89, 6.007, 21.725], [5.834, 2.596, 19.24], [5.659, 0.76, 23.486], [1.775, 0.758, 22.01], [3.006, 7.736, 18.394], [1.554, 7.758, 19.931], [8.138, 9.509, 21.731], [1.778, 7.758, 22.011], [5.23, 7.703, 17.822], [8.469, 7.756, 23.539], [0.41, 7.76, 23.483], [7.025, 4.258, 22.011], [7.353, 2.628, 17.877], [8.206, 0.838, 17.263], [0.217, 2.442, 19.192], [1.324, 8.895, 14.02], [0.875, 0.924, 14.932], [7.781, 6.005, 17.816], [9.709, 4.503, 12.555], [9.71, 2.25, 17.2], [6.576, 2.665, 13.803], [4.136, 5.444, 12.402], [0.745, 2.735, 15.991], [3.006, 7.794, 16.355], [5.2, 9.425, 15.036], [7.82, 1.708, 12.547], [0.996, 9.565, 15.937], [8.565, 4.191, 17.164], [1.291, 0.602, 12.947], [2.748, 4.481, 16.107], [1.797, 6.33, 14.183], [1.518, 9.484, 17.966], [4.974, 7.708, 15.843], [9.682, 4.292, 18.978], [1.05, 5.984, 16.035], [3.229, 4.843, 14.069], [1.695, 2.489, 17.788]]}, "structure_after_r2SCAN": {"cell_angstrom": [10.5, 10.5, 29.0], "elements": "Si O Si O O Si Si O Si O O O O Si O Si O O O O Si O Si O O Si Si Si O O O O Si O O Si O O O Si O O O Si O Si O O O O O O O Si Si O O O O O O O Si Si Si O Si O O Si O O O Hf O O O Hf Hf O Hf O O O O O O O O O O Hf O O O Hf O O O Hf O O O O O Hf O O O Hf O Hf O Hf Hf O Hf O O O O O Hf Hf O Hf Hf O O O Hf O Hf Hf O O Hf O O O Hf O Hf Hf O O O O O Zr O Mg O O O Zr Zr Zr O O O Zr O Mg Zr O", "tags": "0000110001101111111110100001111010101101010011010100110011100000000011001221112122121221222111111121221122212212212212111222111122122112212221111111111111111111111111", "positions_angstrom": [[4.75, 7.036, 8.807], [2.42, 5.132, 6.061], [0.911, 1.338, 6.326], [9.968, 1.146, 5.557], [8.182, 9.698, 11.308], [7.291, 5.621, 9.494], [4.015, 5.354, 6.439], [6.361, 6.863, 9.017], [9.177, 10.267, 5.99], [10.097, 8.284, 9.803], [5.786, 0.304, 12.009], [8.077, 5.046, 8.16], [0.185, 2.077, 11.908], [4.317, 0.424, 11.296], [6.155, 4.719, 10.23], [1.126, 7.36, 13.05], [3.538, 4.21, 10.076], [7.102, 7.336, 15.228], [4.563, 0.824, 9.717], [2.156, 8.767, 9.543], [2.055, 4.699, 9.566], [4.184, 5.686, 8.048], [3.016, 8.21, 10.791], [8.884, 2.545, 8.272], [4.571, 6.675, 5.651], [6.017, 2.934, 6.414], [1.333, 4.062, 6.655], [7.291, 0.584, 11.401], [2.052, 7.372, 11.742], [10.071, 7.006, 12.603], [3.754, 9.409, 11.508], [9.097, 10.41, 7.63], [0.484, 3.631, 12.145], [2.568, 8.235, 5.67], [3.164, 1.229, 12.103], [8.727, 3.839, 7.299], [0.336, 9.744, 11.802], [7.092, 1.144, 9.876], [7.56, 3.459, 6.209], [6.759, 5.967, 14.389], [10.188, 4.301, 6.662], [7.538, 6.074, 12.967], [1.618, 2.688, 5.82], [0.97, 7.788, 9.023], [1.511, 6.248, 9.225], [9.701, 9.608, 10.685], [4.386, 8.223, 7.747], [10.018, 4.576, 15.77], [6.209, 0.022, 7.666], [9.813, 0.556, 9.961], [0.701, 8.116, 7.488], [10.209, 9.089, 5.47], [1.085, 4.3, 10.809], [4.833, 4.267, 11.087], [6.171, 10.5, 6.036], [0.667, 1.459, 7.926], [8.463, 5.981, 10.588], [5.507, 3.01, 11.883], [4.131, 7.181, 10.258], [5.818, 1.536, 5.575], [7.659, 10.104, 5.46], [1.819, 3.884, 8.176], [4.148, 8.184, 6.124], [5.887, 1.155, 8.776], [1.2, 8.951, 6.184], [4.926, 4.071, 6.022], [9.696, 1.158, 8.516], [5.078, 9.391, 5.535], [1.536, 3.546, 13.434], [8.946, 5.907, 12.14], [1.77, 10.483, 6.196], [5.759, 2.565, 7.985], [4.961, 4.382, 17.705], [4.162, 2.596, 22.742], [0.162, 9.599, 21.153], [7.162, 4.43, 14.873], [3.678, 9.608, 18.76], [5.711, 9.568, 18.888], [6.828, 7.846, 21.639], [9.319, 0.743, 18.804], [4.165, 6.094, 22.74], [3.019, 0.846, 23.163], [6.831, 1.375, 15.186], [5.461, 7.844, 23.111], [9.477, 7.856, 18.556], [0.164, 6.098, 21.153], [5.412, 9.598, 21.155], [3.612, 2.571, 18.811], [0.209, 4.345, 23.108], [7.938, 2.596, 21.35], [7.94, 6.096, 21.348], [2.909, 4.379, 17.934], [1.401, 4.347, 19.501], [7.172, 9.543, 17.416], [6.618, 4.373, 19.584], [5.771, 6.037, 18.797], [9.348, 9.948, 16.265], [2.83, 0.572, 15.989], [8.268, 4.346, 23.161], [0.082, 6.065, 19.077], [5.41, 2.597, 21.154], [3.02, 7.847, 23.162], [4.992, 0.954, 17.423], [1.416, 6.157, 17.619], [0.159, 2.595, 21.15], [9.414, 2.595, 22.738], [3.018, 4.346, 23.166], [3.687, 6.17, 18.829], [5.46, 4.345, 23.111], [9.417, 9.595, 22.741], [6.503, 0.839, 19.505], [9.413, 6.095, 22.738], [0.212, 0.847, 23.11], [4.742, 0.959, 15.437], [1.577, 4.346, 21.637], [2.69, 9.597, 21.351], [2.827, 0.867, 17.969], [5.413, 6.095, 21.154], [4.588, 2.748, 14.413], [6.522, 7.842, 19.548], [1.332, 0.851, 19.494], [8.271, 0.848, 23.166], [4.164, 9.596, 22.74], [6.827, 0.846, 21.64], [5.106, 6.056, 14.512], [-0.038, 9.612, 19.095], [8.441, 7.991, 16.716], [10.204, 7.651, 15.816], [2.688, 2.597, 21.352], [2.691, 6.095, 21.351], [5.647, 2.691, 18.887], [5.46, 0.848, 23.112], [1.577, 0.845, 21.636], [2.824, 7.834, 18.047], [1.358, 7.863, 19.566], [7.939, 9.596, 21.357], [1.579, 7.846, 21.637], [5.025, 7.807, 17.445], [8.27, 7.843, 23.165], [0.211, 7.847, 23.109], [6.826, 4.346, 21.637], [7.174, 2.697, 17.531], [8.02, 0.907, 16.957], [0.014, 2.523, 18.831], [1.331, 8.783, 13.832], [0.637, 0.886, 14.611], [7.594, 6.084, 17.46], [9.607, 4.45, 12.491], [9.512, 2.31, 16.822], [6.578, 2.728, 13.574], [4.196, 5.088, 12.339], [0.564, 2.771, 15.592], [2.803, 7.97, 16.037], [4.992, 9.635, 14.752], [7.857, 1.67, 12.469], [0.776, 9.546, 15.605], [8.386, 4.255, 16.819], [1.28, 0.689, 12.716], [2.642, 4.516, 15.938], [1.776, 6.178, 13.968], [1.328, 9.59, 17.608], [4.74, 7.877, 15.474], [9.506, 4.372, 18.63], [0.878, 5.992, 15.718], [3.255, 4.527, 13.998], [1.484, 2.568, 17.454]]}, "run_times": ["melt and quench of 2 cells with the learned potential PET-MAD, 64 runs (166 atoms): 2,265 to 5,915 s each on 4 vCPUs (AMD EPYC, Intel Xeon).", "r²SCAN relaxation, 128 runs (166 atoms): 116 to 1,186 s each on 16 vCPUs (AMD EPYC, Intel Xeon).", "HSE06 single point, 4 runs (166 atoms): 663 to 795 s each on 16 vCPUs (AMD EPYC, Intel Xeon)."]}